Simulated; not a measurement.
{"what": "The passage of one Cu atom through monolayer 1T-SnS₂ with two S vacancies, one in each face and as close as they can be.", "series": ["Metals through monolayer 1T-SnS₂ with two S vacancies, one in each face and as close as they can be (the metal changes)", "Cu through openings in monolayer 1T-SnS₂ (the opening changes)", "Cu through sheets with two chalcogen vacancies, one in each face and as close as they can be (the sheet changes)"], "method": "Plane-wave PAW DFT in our DFT code, with a smooth cutoff about 450 eV, Gaussian smearing of 0.01 eV, a dipole correction and a search for lower electronic states at each minimum and top. Structures, and every value that names no other method, are from r²SCAN+rVV10 on Γ alone, at its own lattice constant. The values of HSE06+rVV10, rev-vdW-DF2, RPBE are single points at those structures, and not their own minima or saddles. HSE06's rVV10 has our DFT code's own fitted damping. RPBE has no dispersion. Each value under energies includes the change that r²SCAN+rVV10 gave on a Γ-centred 3×3 k-mesh. The periodic cell is neutral, with one guest, and the sheet free-standing, with no substrate, metal film or field. Energies are static, with no zero-point or thermal terms, and with collinear spin and no spin–orbit coupling.", "search": "The learned potential PET-MAD-S 1.6 proposed the structures: it dropped the atom on up to ten spots of each face (or of one, where they're alike) and put it at 16 random places in the sheet, all within 3.4 Å of the defect's middle, and relaxed 13 ways through, of which 3 had their minima relaxed in DFT. The minima and tops given here were then relaxed in r²SCAN+rVV10, with every atom free and the cell fixed, the tops by a climbing elastic band. The atom was also dropped into the widest channel in r²SCAN+rVV10 itself. The path is the lowest over all those hops, which may be joined through copies by symmetry. Hops that looked far lower than the highest weren't climbed. No path was tried on which the atom stays behind in place of one of the sheet's, so a lower route may exist. The landings and the path were chosen on the coarser k-mesh. In choosing the deepest minimum, one more within 0.15 eV of the lowest was also compared on the finer one.", "lab_check": "The barriers are unchecked, as we found no measured one for a metal's passage through a known opening. Against related measurements, mostly on supported sheets or bulk crystals, r²SCAN+rVV10 missed two of our marks. Taking a top under the free atom's energy plus 0.3 eV as passable, it gave 4 of 5 reported outcomes (3 of them inferred with DFT's help), but not the only one that was blocked, Au at bilayer silica. For K on graphene it gave a binding 46% (0.46 eV) stronger, and a height just over 7% lower, than those on graphite, against marks of 25% and 7%. It met our marks on 6 bond lengths in graphene's holes (1.2% off on average; 4 are EXAFS fits of N-doped carbon powders) and on adatoms' sites and magnetism (5 of 6 right, but not Co's site).", "known_errors": "The search can miss a lower path or minimum. A second one, with other random starts and twice the effort, moved 5 of 58 random cases' barriers by over 0.1 eV: one down by 0.4 eV (53%), and four up by 8 to 14%. Another learned potential led DFT to a barrier over 0.1 eV lower in 2 of 27 (by 4 to 5%), and to such a deeper minimum in 1 of 28 (by 7% of its binding). Cells about twice as large moved 10 barriers by 0.05 eV on average (1.5% of their mean, but 45% of the smallest), and their binding energies by up to 7%, though the cases that depend most on the k-mesh weren't among them. In 4 cases VASP, on the same structures, differed by up to 0.02 eV in the barrier (at most 8%) and up to 0.13 eV in the binding energy (29% of that one).", "definitions": "A minimum counts if the guest has pulled none of the sheet's atoms from its place and lies within 4.2 Å of the defect's axis, or else only where no other was found. A landing is the lowest such one that an atom dropped from that side relaxed into, which can lie within the sheet, or at which the proposed paths stopped at over 2.0 Å from the middle on that side, if the way from there has the same top. A barrier is the path's top over that landing, so it leaves out the energy to get away again afterwards. The binding energy is the free atom's and the empty sheet's, less that of the deepest minimum that counts, which needn't lie on the path. A height is over the sheet's middle plane, as that lies about the atom. The solid metal is fcc Cu. An atom is out of its place if it has lost over half of its bonds or, except at a landing, if the guest has taken its site. Such exchanges weren't searched for, and can lie much deeper.", "empty_sheet": {"cell": "Sn16S30", "unstrained_lattice_constant_A": 3.655, "faces_are_alike": true, "widest_straight_channel_radius_to_the_nuclei_A": 2.09, "cell_moment_muB": {"r²SCAN+rVV10": 0.0, "HSE06+rVV10": 0.0, "rev-vdW-DF2": 0.0, "RPBE": 0.0}, "highest_filled_and_lowest_empty_level_from_the_upper_vacuum_eV": {"r²SCAN+rVV10": [-6.17, -5.03], "HSE06+rVV10": [-6.42, -4.85]}, "about": "This is the lowest form that was found from starts near the plain cut. One whose atoms have hopped to other sites could be lower.", "largest_move_as_the_opening_relaxed_A": 0.64}, "free_atom_moment_muB": {"r²SCAN+rVV10": 1.0, "HSE06+rVV10": 1.0, "rev-vdW-DF2": 1.0, "RPBE": 1.0}, "energies": {"barrier_from_above_eV": {"r²SCAN+rVV10": 0.98, "HSE06+rVV10": 0.88, "rev-vdW-DF2": 0.91, "RPBE": 0.86}, "binding_energy_eV": {"r²SCAN+rVV10": 3.42, "HSE06+rVV10": 2.87, "rev-vdW-DF2": 3.02, "RPBE": 2.43}, "top_over_the_free_atom_eV": {"r²SCAN+rVV10": -2.43, "HSE06+rVV10": -1.99, "rev-vdW-DF2": -2.11, "RPBE": -1.58}, "deepest_minimum_over_the_solid_metal_eV": {"r²SCAN+rVV10": 0.72}, "top_over_the_solid_metal_eV": {"r²SCAN+rVV10": 1.7}, "deepest_minimum_over_an_adatom_on_the_perfect_sheet_eV": {"r²SCAN+rVV10": -0.25, "HSE06+rVV10": -0.33, "rev-vdW-DF2": -0.16, "RPBE": -0.22}, "top_over_an_adatom_on_the_perfect_sheet_eV": {"r²SCAN+rVV10": 0.73, "HSE06+rVV10": 0.55, "rev-vdW-DF2": 0.75, "RPBE": 0.64}}, "rates": {"about": "log₁₀ of the passages a second of an atom at the upper landing, by Arrhenius's law with an assumed, and not calculated, attempt frequency of 10¹³ per second. It leaves out getting away on the far side, and the atom's leaving by easier ways.", "at_100_C": {"r²SCAN+rVV10": -0.2, "HSE06+rVV10": 1.1, "rev-vdW-DF2": 0.7, "RPBE": 1.4, "spread_in_decades": 1.6}, "at_400_C": {"r²SCAN+rVV10": 5.7, "HSE06+rVV10": 6.4, "rev-vdW-DF2": 6.2, "RPBE": 6.6, "spread_in_decades": 0.9}}, "landing_from_above": {"nearest_neighbours_A": {"S": [2.13, 2.13], "Sn": [2.52]}, "guest_hirshfeld_moment_muB": 0.2, "guest_bader_charge_e": 0.4, "sheet_bonds_opened": ["S–Sn from 2.63 to 3.48 Å", "S–Sn from 2.54 to 3.40 Å"], "largest_move_of_a_sheet_atom_A": 0.52, "cell_moment_muB": {"r²SCAN+rVV10": 1.0, "HSE06+rVV10": 1.0, "rev-vdW-DF2": 1.0, "RPBE": 1.0}, "highest_filled_and_lowest_empty_level_from_the_upper_vacuum_eV": {"r²SCAN+rVV10": [-5.83, -5.41], "HSE06+rVV10": [-6.1, -5.22]}}, "top_of_the_path": {"height_A": 1.81, "nearest_neighbours_A": {"S": [2.23], "Sn": [2.48]}, "guest_hirshfeld_moment_muB": 0.18, "guest_bader_charge_e": 0.35, "sheet_bonds_opened": ["S–Sn from 2.54 to 3.29 Å"], "largest_move_of_a_sheet_atom_A": 0.43, "cell_moment_muB": {"r²SCAN+rVV10": 1.0, "HSE06+rVV10": 1.0, "rev-vdW-DF2": 1.0, "RPBE": 1.0}, "highest_filled_and_lowest_empty_level_from_the_upper_vacuum_eV": {"r²SCAN+rVV10": [-5.71, -5.33], "HSE06+rVV10": [-5.97, -5.17]}, "energy_of_bending_the_sheet_alone_eV": 1.05}, "path": {"about": "From above to below, in r²SCAN+rVV10, without the finer mesh. Energies count from the landing from above, and the images' include the smearing's entropy.", "steps": [{"minimum_eV": 0.0, "nearest_neighbours_A": {"S": [2.13, 2.13], "Sn": [2.52]}}, {"hop": "climbed", "top_eV": 0.95, "images_height_A": [1.86, 2.06, 1.81, 1.71, 1.49, 1.66, 1.57, 0.89], "images_eV": [0.0, 0.36, 0.95, 0.82, 0.56, 0.29, 0.33, 0.31], "images_cell_moment_muB": [1.0, 1.0, 1.0, 1.0, 1.0, 1.0, 1.0, 1.0]}, {"minimum_eV": 0.31, "height_A": 0.89, "nearest_neighbours_A": {"S": [2.18], "Sn": [2.49, 2.49, 2.64]}}, {"hop": "climbed", "top_eV": 0.48, "images_height_A": [0.89, 0.95, 0.95, 0.96, 0.9], "images_eV": [0.31, 0.4, 0.13, 0.48, 0.31], "images_cell_moment_muB": [1.0, 1.0, 1.0, 1.0, 1.0], "its_dips_relaxed": [{"minimum_eV": 0.13, "height_A": 0.95, "nearest_neighbours_A": {"S": [2.29, 2.29], "Sn": [2.49, 2.53, 2.53]}}]}, {"minimum_eV": 0.31, "height_A": 0.9, "nearest_neighbours_A": {"S": [2.18], "Sn": [2.49, 2.5, 2.64]}}, {"hop": "climbed", "top_eV": 0.4, "images_height_A": [0.9, 1.4, 2.03, 1.8, 1.74], "images_eV": [0.31, 0.4, 0.35, 0.13, 0.02], "images_cell_moment_muB": [1.0, 1.0, 1.0, 1.0, 1.0]}, {"minimum_eV": 0.02, "height_A": 1.74, "nearest_neighbours_A": {"S": [2.1, 2.11], "Sn": [2.63]}}, {"hop": "climbed", "top_eV": 0.6, "images_height_A": [1.74, 1.84, 2.1, 2.31, 2.52, 2.24, 1.85, 1.89, 2.02], "images_eV": [0.02, 0.08, 0.36, 0.52, 0.51, 0.6, 0.48, 0.41, 0.19], "images_cell_moment_muB": [1.0, 1.0, 1.0, 1.0, 1.0, 1.0, 1.0, 1.0, 1.0]}, {"minimum_eV": 0.19, "height_A": 2.02, "nearest_neighbours_A": {"S": [2.23, 2.24, 2.25], "Sn": [2.48]}}, {"hop": "climbed", "top_eV": 0.6, "images_height_A": [2.02, 2.08, 2.01, 2.01, 1.89, 1.35, 0.42, -0.08, -0.45], "images_eV": [0.19, 0.39, 0.29, 0.23, 0.5, 0.6, 0.43, 0.29, -0.05], "images_cell_moment_muB": [1.0, 1.0, 1.0, 1.0, 1.0, 1.0, 1.0, 1.0, 1.0], "its_dips_relaxed": [{"minimum_eV": 0.17, "height_A": 2.02, "nearest_neighbours_A": {"S": [2.23, 2.23, 2.24], "Sn": [2.49]}}]}, {"minimum_eV": -0.05, "height_A": -0.45, "nearest_neighbours_A": {"S": [2.2, 2.27, 2.29], "Sn": [2.63]}}, {"hop": "climbed", "top_eV": 0.22, "images_height_A": [-0.45, -0.69, -1.35, -1.66, -1.75], "images_eV": [-0.05, 0.05, 0.22, 0.1, 0.02], "images_cell_moment_muB": [1.0, 1.0, 1.0, 1.0, 1.0]}, {"minimum_eV": 0.02, "height_A": -1.75, "nearest_neighbours_A": {"S": [2.1, 2.11], "Sn": [2.63]}}, {"hop": "climbed", "top_eV": 0.4, "images_height_A": [-1.75, -1.8, -2.02, -1.4, -0.89], "images_eV": [0.02, 0.12, 0.35, 0.4, 0.31], "images_cell_moment_muB": [1.0, 1.0, 1.0, 1.0, 1.0]}, {"minimum_eV": 0.31, "height_A": -0.89, "nearest_neighbours_A": {"S": [2.18], "Sn": [2.49, 2.49, 2.64]}}, {"hop": "a copy of another by symmetry", "top_eV": 0.95, "images_height_A": [-0.89, -1.57, -1.66, -1.49, -1.71, -1.81, -2.06, -1.86], "images_eV": [0.31, 0.33, 0.29, 0.56, 0.82, 0.95, 0.36, 0.0], "images_cell_moment_muB": [1.0, 1.0, 1.0, 1.0, 1.0, 1.0, 1.0, 1.0]}, {"minimum_eV": 0.0, "nearest_neighbours_A": {"S": [2.13, 2.13], "Sn": [2.52]}}], "crosses_this_far_from_the_axis_A": 2.6, "higher_paths_tops_eV": [1.02, 1.02]}, "structures": {"about": "Cartesian positions in Å, from r²SCAN+rVV10, of the guest and of 24 of the sheet's atoms about its way.", "cell": [[14.62, 0.0, 0.0], [-7.31, 12.662, 0.0], [0.0, 0.0, 17.0]], "empty": ["Sn -0.93 1.43 -0.62", "Sn -2.73 4.71 -0.12", "S -0.83 3.43 1.08", "S -2.94 2.68 -1.66", "Sn 0.93 -1.43 0.62", "S 2.94 -2.68 1.66", "S 0.83 -3.43 -1.08", "Sn 2.96 1.70 -0.58", "S 4.48 0.63 1.28", "S 2.75 -0.53 -1.54", "Sn 0.91 4.70 -0.26", "S 2.71 3.53 1.17", "S 1.10 2.77 -1.89", "S -0.95 5.84 -1.61", "Sn 4.54 -1.55 -0.04", "Sn 6.46 1.59 -0.05", "Sn 4.61 4.79 -0.08", "S 4.83 2.78 -1.72", "S 2.81 5.91 -1.54", "Sn -4.54 1.55 0.04", "S -2.75 0.53 1.54", "S -4.48 -0.63 -1.28", "Sn -2.96 -1.70 0.58", "S -1.10 -2.77 1.89"], "landing_from_above": ["Cu 3.23 1.87 1.50", "Sn -0.97 1.45 -0.67", "Sn -2.74 4.72 -0.14", "S -0.83 3.41 1.05", "S -2.98 2.70 -1.68", "Sn 0.94 -1.45 0.42", "S 2.88 -2.68 1.58", "S 0.84 -3.51 -1.19", "Sn 2.69 1.55 -0.93", "S 4.74 0.38 1.61", "S 2.90 -0.70 -1.79", "Sn 0.90 4.73 -0.23", "S 2.66 3.92 1.50", "S 1.02 2.93 -2.06", "S -0.94 5.84 -1.60", "Sn 4.55 -1.59 -0.05", "Sn 6.42 1.57 0.08", "Sn 4.58 4.79 0.05", "S 4.76 2.74 -1.57", "S 2.82 5.91 -1.48", "Sn -4.55 1.56 0.03", "S -2.68 0.56 1.47", "S -4.49 -0.62 -1.29", "Sn -2.94 -1.69 0.53", "S -1.02 -2.69 1.80"], "top_of_the_path": ["Cu 1.73 1.80 1.36", "Sn -0.90 1.44 -0.80", "Sn -2.74 4.71 -0.11", "S -0.73 3.28 1.05", "S -2.97 2.72 -1.67", "Sn 1.00 -1.37 0.49", "S 2.90 -2.65 1.62", "S 0.84 -3.46 -1.13", "Sn 2.77 1.51 -0.87", "S 4.48 0.55 1.31", "S 2.80 -0.75 -1.73", "Sn 0.93 4.72 -0.22", "S 2.64 3.83 1.46", "S 1.05 2.92 -2.06", "S -0.94 5.82 -1.55", "Sn 4.57 -1.57 -0.05", "Sn 6.40 1.56 0.02", "Sn 4.59 4.76 0.04", "S 4.74 2.75 -1.62", "S 2.84 5.91 -1.47", "Sn -4.55 1.55 0.03", "S -2.68 0.55 1.46", "S -4.49 -0.63 -1.30", "Sn -2.94 -1.68 0.53", "S -1.00 -2.64 1.81"]}, "run_times": ["relaxation with r²SCAN+rVV10 in our DFT code (3 atoms): 7 s on 8 vCPUs (AMD EPYC).", "starting structures, relaxed by the learned potential PET-MAD-S 1.6 (46 atoms): 40 s on 4 vCPUs (AMD EPYC).", "r²SCAN+rVV10 relaxations in our DFT code, with searches for lower electronic states, 34 runs (46 to 47 atoms): 23 to 143 s each on 16 vCPUs (AMD EPYC, Intel Xeon 6975P-C).", "a search for resting places and paths, by the learned potential PET-MAD-S 1.6 (47 atoms): 573 s on 8 vCPUs (AMD EPYC).", "r²SCAN+rVV10 climbing elastic band in our DFT code, with a search for lower electronic states at its top, 11 runs (47 atoms): 218 to 564 s each on 16 vCPUs (AMD EPYC).", "single points in our DFT code, with searches for lower electronic states, by r²SCAN+rVV10, rev-vdW-DF2, RPBE, 6 runs (1 to 47 atoms): 31 to 378 s each on 16 vCPUs (AMD EPYC).", "HSE06+rVV10 single point in our DFT code, started from r²SCAN+rVV10's, with searches for lower electronic states, 4 runs (1 to 47 atoms): 22 to 58 s each on one H200.", "HSE06+rVV10 single point in our DFT code, started from r²SCAN+rVV10's, with searches for lower electronic states (47 atoms): 35 s on one H100.", "single points in our DFT code, with searches for lower electronic states, by r²SCAN+rVV10 (46 atoms): 28 s on 16 vCPUs (AMD EPYC).", "r²SCAN+rVV10 relaxation of the solid metal in our DFT code (1 atoms): 8 s on 8 vCPUs (AMD EPYC)."]}